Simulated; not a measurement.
{"formula": "InAsS3", "space_group": "Pnma", "property": "point defect", "of": {"defect": "In vacancy"}, "method": {"name": "r²SCAN+rVV10 supercell at one k-point, searched from several starting structures in PBEsol, corrected for its size, and set against HSE06's band edges", "program": "VASP 6.6.1, with our DFT code for the band edges and the permittivity, and pydefect 0.10.1 for the correction"}, "notes": ["Charges from +3 to −3 were calculated, in a supercell of 60 atoms whose images lie 9.5 Å apart. There, at one mean-value k-point, away from Γ, VASP relaxed 54 defect structures with PBEsol, and then, with r²SCAN+rVV10, the best at each charge that the defect held. A relaxation stops, often at its first step in the second functional, once it is predicted to gain under 4 meV more in the first or 8 meV in the second, and that gain is counted. One that runs out of steps may have up to 50 meV left. The size correction (after Kumagai and Oba) uses a static permittivity of 12 to 30 by axis.", "Only the nearest neighbours are listed, so longer bonds may be left out.", "The remaining notes are on the crystal's structure and ground state.", "The gap in r²SCAN+rVV10 is typically 20 to 30% too narrow, by our tests."], "caution": "Some of these results are doubtful; see the notes after them.", "structure": {"cell": {"a": 9.501, "b": 3.68, "c": 13.216}, "sites": [["In", "4c", 0.1467, 0.25, 0.0414], ["As", "4c", 0.0479, 0.25, 0.634], ["S", "4c", 0.0011, 0.25, 0.8794], ["S", "4c", 0.1583, 0.25, 0.4807], ["S", "4c", 0.3162, 0.25, 0.2001]], "relaxed_in": "r²SCAN+rVV10", "starting_structure": "a guess, made by putting other elements into another crystal's structure, and relaxing or resizing it with learned potentials"}, "values": {"host_band_gap_eV": 1.66, "stable_charges": [3, 1, -1], "further_charges_may_be_stable": true, "transition_levels": [{"charges": "+3/+1", "above_valence_band_eV": 0.82, "below_conduction_band_eV": 0.84}, {"charges": "+1/-1", "above_valence_band_eV": 0.86, "below_conduction_band_eV": 0.8}], "formation_energy_with_fermi_level_at_valence_band_top_eV": {"+3": -1.26, "+2": -0.04, "+1": 0.38, "-1": 2.1, "-2": 4.03, "-3": 6.29}, "formation_energy_with_fermi_level_in_mid_gap_eV": 1.21, "growth_for_these_energies": {"favours_the_defect": "most", "chemical_potentials_from_elements_at_0_K_eV": {"In": -1.93}, "in_equilibrium_with": ["the phases into which the crystal would decompose, in its place", "elemental S", "solid In₂S₃ from the Materials Project"]}, "opposite_growth": {"chemical_potentials_from_elements_at_0_K_eV": {"In": -1.62}, "in_equilibrium_with": ["the phases into which the crystal would decompose, in its place", "solid As₂S₃ from the Materials Project", "solid In₂S₃ from the Materials Project", "solid As₄S₄ from the Materials Project"], "adds_to_formation_energy_eV": 0.31}, "capture_of_a_carrier": {"charge_before": 2, "captures": "hole", "zero_phonon_line_eV": 1.22, "relaxation_energy_eV": 1.35, "mean_phonon_energy_meV": null, "huang_rhys_factor": null, "classical_barrier_to_nonradiative_capture_eV": null, "emission_peak_if_radiative_eV": null, "emission_width_at_300_K_eV": null}}, "ground_state": {"method": "r²SCAN+rVV10", "program": "our DFT code", "energy_above_hull_meV_per_atom": 43, "magnetic_order": "none"}, "notes_on_the_results": {"notes": ["Aligned by the mean electrostatic potential, HSE06's valence-band top lies 0.32 eV below r²SCAN+rVV10's, and its conduction-band bottom 0.24 eV above r²SCAN+rVV10's, whose gap is 1.10 eV with the supercell's settings. Unless it is said below, a deep level stays put while those edges move, so its depth changes by that edge's shift.", "The level (+3/+1) takes more than one electron at once (negative U), and there the charge +2 lies 0.40 eV higher. The level (+1/−1) takes more than one electron at once (negative U), and there the charge 0 lies 0.50 eV higher with its electron self-trapped (and its self-interaction taken out).", "At a charge of −1, one S atom nearby moves 1.1 Å towards the site, and then has 1 S at 2.13 Å and 1 In at 2.57 Å, while one other S atom moves 0.6 Å. At a charge of +1, one S atom nearby moves 2.3 Å, into the empty site, and then has 2 S at 2.09 to 2.14 Å. At a charge of +3, one S atom nearby moves 1.8 Å towards the site, and then has 2 S at 2.06 to 2.09 Å, while one other S atom moves 1.1 Å, and 5 atoms have between them formed 3 S–S bonds of 2.04 to 2.09 Å.", "These energies put the crystal 43 meV per atom above its competing phases of other formulas, so it is taken as level with them, which narrows the chemical potentials' range or fixes them.", "At a charge of +2 the defect can capture a hole from the valence-band top, which frees 1.22 eV. The atoms then rearrange, by 23.5 amu^½ Å in mass-weighted distance, and give 1.35 eV to phonons, which is more than that, so it gives off no light. Of that relaxation, 0.36 eV is the correction for the cell's size, mostly for the ions' polarisation beyond it. The motion and its forces are only those within the cell. An atom moves by 1.5 Å or more, so that distance is too long if a like site lies nearer. By the forces that set off that motion, the phonons' mean energy is 10 meV, and so the Huang–Rhys factor is 129. The two states' parabolas cross 0.00 eV up, which is the classical barrier to capture without light. Any error in HSE06's gap passes into these energies. This capture is at the level (+3/+2), 1.22 eV above the valence-band top and 0.44 eV below the conduction-band bottom. That isn't among the levels above, since the state at a charge of +2 misses being stable by 0.40 eV where it comes nearest. In that state, with one unpaired electron and 73% of the atoms' spin on two S, one S atom nearby moves 2.5 Å, into the empty site, and then has 2 S at 2.08 Å. One pair of parabolas doesn't describe so long a move, so the phonons' energy, the Huang–Rhys factor and the barrier can't be trusted. In our tests in GaN, this method's emission peaks were 0.15 to 0.9 eV too low.", "At a charge of +1 and −1 at least one starting structure didn't settle, or rearranged the whole cell, and is left out. At a charge of −1 or above, the vacancy's holes can bond the anions around it in many ways. So further starting structures brought those anions together, or moved one towards the empty site. The most promising new structures, if any, were also relaxed in r²SCAN+rVV10, and count where it finds them clearly lower. A still lower one isn't ruled out.", "With the Fermi level at the conduction-band bottom, As on In's site and a distant vacancy of As together cost 0.6 eV less, so there this vacancy may turn into such a pair.", "With the Fermi level at the valence-band top, the formation energy is 1.74 eV at a charge of 0. By these runs that charge is never stable.", "With the Fermi level less than 0.42 eV above the valence-band top its energy is below zero, so it would form until it had pushed the Fermi level back.", "The remaining notes are on the crystal's structure and ground state.", "An estimate puts this formula's other structure higher. It rests on a stored DFT result in our DFT code's r²SCAN, shifted by a fit to the scale of our DFT code's r²SCAN+rVV10. Only the shift depends on a structure that a learned potential relaxed."], "on_the_method": {"known_error": "This sort of defect wasn't checked systematically, but donors' levels deeper than 0.1 eV were 0.4 eV from measured ones on average, and anion vacancies' 0.6 eV; formation energies were 0.5 eV off for Schottky and Frenkel pairs, nearly all in halides, and a like calculation of neutral oxygen vacancies was 0.8 eV off."}}, "run_times": {"this_property": ["Our DFT code, r²SCAN single point, 2 runs (20 atoms): 17 s (20 k-points) and 25 s (84 k-points) on 4 vCPUs (AMD EPYC).", "Our DFT code, r²SCAN single point with band energies (20 atoms, 20 k-points, bands at 68 k-points): 10 s on 16 vCPUs (AMD EPYC).", "Our DFT code, r²SCAN single point with band energies, 3 runs (20 atoms, 20 k-points): from 14 s (bands at 7 k-points) to 28 s (bands at 18 k-points) on 4 vCPUs (AMD EPYC), summing to 58 s.", "Our DFT code, HSE06 single point with band energies (20 atoms, 32 k-points, bands at 3 k-points): 3.2 min on 32 vCPUs (Intel Xeon).", "Our DFT code, r²SCAN single point with band energies (20 atoms, 48 k-points, bands at 4 k-points): 23 s on 4 vCPUs (Intel Xeon).", "Our DFT code, r²SCAN DFPT Γ-point phonons, permittivity and Born charges with their ground state (20 atoms, 60 k-points, further k-points of its own for the field's response): 4.6 min on 16 vCPUs (Intel Xeon).", "pydefect, finite-size charge corrections, 69 runs: 2 to 6 s each on 4 vCPUs, summing to 2.9 min.", "Its runs, timed or not, include those on the perfect crystal, and any on an element, but not those behind its hull of competing phases."]}}